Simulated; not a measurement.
{"formula": "Cu(H2PO2)2", "space_group": "Pbca", "property": "altermagnetism and spin splitting", "method": {"name": "r²SCAN+rVV10", "program": "dft", "known_error": "Its classing of a given order agreed with a second analysis for all 137 antiferromagnets in our tests, and r²SCAN overstated the largest splitting by 40% in the one metal that we set against photoemission (Yang et al., arXiv:2405.12575)."}, "notes": ["These values belong to the calculated collinear order, which may well not be the real one, and another order would have others.", "The remaining notes are on the crystal's structure and ground state.", "r²SCAN binds monovalent Cu in oxides too weakly against divalent Cu and the metal, by about 0.1 eV for each Cu atom in our test against measurement. So it makes Cu₂O unstable against CuO and Cu, though the real one is stable.", "Without a U, the gap in r²SCAN+rVV10 of a compound with moments on an open d shell can be several times too narrow.", "r²SCAN+rVV10 can choose the wrong magnetic order, or give one to a crystal that really has none."], "caution": "Some of these results are doubtful; see the notes after them.", "values": {"is_altermagnet": true, "largest_spin_moment_within_a_sphere_μB": 0.72, "wave_type": "d", "mean_splitting_in_the_top_1_eV_of_filled_states_eV": 0.003, "mean_splitting_in_the_bottom_1_eV_of_empty_states_eV": 0.0, "largest_splitting_in_those_filled_states_eV": 0.029, "is_clearly_below_other_sorts_of_order": false, "best_other_order_less_best_altermagnet_meV_per_magnetic_atom": 0.1}, "structure": {"cell": {"a": 5.242, "b": 6.187, "c": 13.933}, "sites": [["Cu", "4a", 0, 0, 0], ["H", "8c", 0.0135, 0.2224, 0.2828], ["H", "8c", 0.0858, 0.0898, 0.6481], ["P", "8c", 0.0433, 0.1052, 0.3685], ["O", "8c", 0.0988, 0.7149, 0.0493], ["O", "8c", 0.1725, 0.5631, 0.3799]], "relaxed_in": "r²SCAN+rVV10", "starting_structure": "a measured one from the Crystallography Open Database"}, "ground_state": {"method": "r²SCAN+rVV10", "program": "dft", "energy_above_hull_meV_per_atom": 176, "magnetic_order": "antiferromagnetic", "kind_of_order_is_decided_in_this_method": false}, "notes_on_the_results": {"notes": ["In the calculated order, spins are parallel out to 6.19 Å, and opposed in all of the Cu–Cu pairs at 7.44 Å and in all at 7.62 Å. The real crystal's pattern can be another.", "It is an altermagnet, of d-wave type. No translation or inversion takes one spin's atoms to the other's, but a twofold screw rotation does. So the two spins' bands are split, with a sign that changes across two surfaces through Γ. Of the orders that were searched, the best that isn't an altermagnet lies within 0.5 meV per Cu of it, which is too close to rank. That compares the best order of each sort on the structure and k-points of the search's rougher runs, and so leaves out what each gains by relaxing. The two oppose about the same shares of the near pairs of spins, so a list of orders by those shares may show them as one. An order that alternates from cell to cell is no altermagnet. For each of the 7 distinct ways to double the cell, the one that is most like this order was also run, with no atom moved from this order's own relaxed structure. The lowest of those, which alternates across the (001) planes, lies within 0.5 meV per Cu of it, which is too close to rank. The energy that is given for the best other order counts the lowest of the doubled cells too.", "The splittings leave out spin–orbit coupling, and are between each band and the same band of the other spin at its k-point. A mean splitting is over a mesh of 251 k-points that is skewed to keep off the planes where symmetry allows no splitting. The largest splitting found in the top 1 eV of the filled states is 0.029 eV, between −1.02 and −0.99 eV from the valence top, at a point near k = (0.08, 0.3, 0.25). Bands are paired in order of energy, which understates a splitting where they cross. Here k is in the reciprocal axes of the conventional cell.", "The remaining notes are on the crystal's structure and ground state.", "Its volume ends 5% smaller than in the measured structure from which it began. The calculation leaves out thermal and zero-point expansion.", "The magnetic order is undecided, since the lowest states are too close to rank with confidence.", "The gap depends on the order: in r²SCAN+rVV10 and on the same k-points, another state, with a net moment of 1.0 μB per formula unit, has a gap that is 0.11 eV narrower."]}, "run_times": {"this_property": ["r²SCAN+rVV10 single point with band energies (44 atoms, 80 k-points, bands at 125 k-points, spin-polarised): 88 s on 16 vCPUs (Intel Xeon).", "r²SCAN+rVV10 single point, 8 runs (spin-polarised): from 28 s (44 atoms, 64 k-points) to 96 s (88 atoms, 32 k-points) on 16 vCPUs (Intel Xeon), summing to 7.4 min.", "Together these used 2.4 vCPU-hours."]}}